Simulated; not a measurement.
{"formula": "Ca3Cu2O4I2", "space_group": "I4/mmm", "property": "band gap", "method": {"name": "HSE06, without phonons or spin–orbit coupling, but for the values that name the coupling", "program": "dft", "known_error": "In our tests on nine magnetic oxides of copper, HSE06's gap was always wider than the measured one, by 1.4 eV on average."}, "notes": ["Whether the gap is direct is judged in the zone of the magnetic cell, which is twice as large as the crystal's primitive cell and folds its bands.", "That is with the moments along c, and is only an estimate, since a magnet's band edges may be other states in the two methods.", "The remaining notes are on the crystal's structure and ground state.", "r²SCAN+rVV10 can choose the wrong magnetic order, or give one to a crystal that really has none."], "structure": {"cell": {"a": 3.875, "c": 25.627}, "sites": [["Ca", "2a", 0, 0, 0], ["Ca", "4e", 0, 0, 0.1202], ["Cu", "4e", 0, 0, 0.4394], ["O", "8g", 0, 0.5, 0.0615], ["I", "4e", 0, 0, 0.3135]], "relaxed_in": "r²SCAN+rVV10", "starting_structure": "a calculated one, made by putting other elements into a structure from the Materials Project or the Crystallography Open Database and relaxing it with the learned potential PET-OMat"}, "values": {"band_gap_eV": 2.18, "gap_type": "indirect, but nearly direct", "least_direct_gap_eV": 2.19, "band_gap_with_spin_orbit_eV": 2.18, "sizes_of_the_largest_moments_within_atomic_spheres_μB": {"Cu": 0.66}}, "ground_state": {"method": "r²SCAN+rVV10", "program": "dft", "energy_above_hull_meV_per_atom": 0, "band_gap_eV": 0.5, "band_gap_with_spin_orbit_eV": 0.5, "magnetic_order": "antiferromagnetic"}, "notes_on_the_results": {"notes": ["Spin–orbit coupling doesn't change the gap in r²SCAN+rVV10 on this structure, and so is taken not to change HSE06's."]}, "run_times": {"this_property": ["HSE06 single point with band energies (22 atoms, 36 k-points, bands at 6 k-points, spin-polarised): 99 s on 16 vCPUs (AMD EPYC)."]}}